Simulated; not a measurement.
{"formula": "ZnFe2F6", "space_group": "P2_1/c", "property": "electric field gradients and quadrupole couplings", "method": {"name": "r²SCAN+U (U = 2.5 eV on Fe)", "program": "dft", "known_error": "In our tests on 74 crystals, none a known magnet or with a U, 83 quadrupole couplings lay typically 10% from the measured ones, but small ones can be far off, and in four salts with nearly degenerate d orbitals Fe's Mössbauer splittings were mostly 1.6 to 3 times too large."}, "notes": ["The gradients are for atoms at rest. Vzz is the tensor's principal value of largest size. A coupling is the size of eQVzz/h, for the isotope's tabulated quadrupole moment Q (Stone, IAEA, INDC(NDS)-0833, 2021). A site's number counts its element's sites in the structure's order.", "The gradients are those of the magnetic state, whose order, uneven filling of the orbitals or slight distortion can give a site a gradient or an asymmetry that the structure's symmetry forbids. Where it makes a site's atoms differ, the largest is given. An NQR line leaves out the hyperfine field of that order, which would split it.", "The remaining notes are on the crystal's structure and ground state.", "In our tests on five chlorides and bromides, the gap in r²SCAN with a U was up to 1.5 eV too narrow. We have tested no fluoride, whose gap may be several eV too narrow.", "r²SCAN+U can choose the wrong magnetic order, or give one to a crystal that really has none."], "caution": "The crystal's structure or ground state is in some doubt; see the notes after the results.", "structure": {"cell": {"a": 5.442, "b": 4.821, "c": 10.149, "beta": 121}, "sites": [["Zn", "2a", 0, 0, 0], ["Fe", "4e", 0.3155, 0.0013, 0.8132], ["F", "4e", 0.0044, 0.2256, 0.1687], ["F", "4e", 0.3223, 0.1981, 0.9967], ["F", "4e", 0.3331, 0.7282, 0.6705]], "relaxed_in": "r²SCAN+U (U = 2.5 eV on Fe)", "starting_structure": "a calculated one from the Alexandria database"}, "values": {"sites": {"Zn": {"Vzz_1e21_V_per_m2": 2.77, "asymmetry": 0.73, "Vzz_axis": "at 70° to its shortest bond (to F)", "isotope": "67Zn", "quadrupole_coupling_size_MHz": 8.17, "highest_NQR_line_MHz": 2.26}, "Fe": {"Vzz_1e21_V_per_m2": 18.8, "asymmetry": 0.2}, "F1": {"Vzz_1e21_V_per_m2": -7.73, "asymmetry": 0.42}, "F2": {"Vzz_1e21_V_per_m2": -4.15, "asymmetry": 0.41}, "F3": {"Vzz_1e21_V_per_m2": -7.06, "asymmetry": 0.49}}}, "ground_state": {"method": "r²SCAN+U", "program": "dft", "energy_above_hull_meV_per_atom": 48, "magnetic_order": "antiferromagnetic"}, "notes_on_the_results": {"notes": ["The remaining notes are on the crystal's structure and ground state.", "Another structure of this formula, one from Alexandria in space group P4_2/mnm, lies 45 meV per atom below the crystal.", "The electrons with a U may settle in several states, and this is the lowest that a search found in this cell."]}, "run_times": {"this_property": ["r²SCAN+U single point with electric field gradients (18 atoms, 168 k-points, spin-polarised): 52 s on 16 vCPUs (AMD EPYC)."]}}